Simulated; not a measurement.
{"formula": "C14H12N2O", "space_group": "P-1", "property": "spin–orbit splittings at the band edges", "method": {"name": "r²SCAN with spin–orbit coupling", "program": "dft", "known_error": "In our tests on 11 semiconductors with no atom heavier than tellurium, r²SCAN's split-off energies were typically 5% under the measured ones (in Carrier and Wei, arXiv:cond-mat/0403409), while its gaps are usually too narrow, and its spin splittings have had only one test against measurement (Sakano et al., arXiv:1205.3005)."}, "notes": ["The bands, and so the gap, were made self-consistent with spin–orbit coupling, with no atom moved.", "The crystal has an inversion, which with time reversal keeps every level twofold, so no band's spins are split.", "Coordinates of k are in the reciprocal axes of the conventional cell.", "The remaining notes are on the crystal's structure and ground state.", "In a crystal of molecules, the gap in r²SCAN+rVV10 was typically 35 to 45% narrower than by G₀W₀ in our tests."], "values": {"r²SCAN_gap_without_the_coupling_eV": 2.75, "r²SCAN_gap_with_the_coupling_eV": 2.75, "valence_top_at": "zone-boundary point k = (0, 0, 0.5)", "conduction_bottom_at": "zone-boundary point k = (0, 0.5, −0.5)", "valence_spin_splitting_meV": 0, "valence_spin_splitting_coefficient_α_eV_Å": 0, "conduction_spin_splitting_meV": 0, "conduction_spin_splitting_coefficient_α_eV_Å": 0}, "structure": {"cell": {"a": 7.238, "b": 9.366, "c": 9.415, "alpha": 119.21, "beta": 95.59, "gamma": 88.77}, "sites": [["C", "2i", -0.0007, 0.118, 0.2993], ["C", "2i", 0.0263, 0.703, 0.266], ["C", "2i", 0.0404, 0.168, 0.7603], ["C", "2i", 0.0642, 0.979, 0.3081], ["C", "2i", 0.0754, 0.4588, 0.8058], ["C", "2i", 0.1962, 0.7267, 0.3583], ["C", "2i", 0.2104, 0.156, 0.9961], ["C", "2i", 0.2142, 0.1868, 0.8651], ["C", "2i", 0.2428, 0.9991, 0.3967], ["C", "2i", 0.2855, 0.5981, 0.3886], ["C", "2i", 0.3698, 0.1769, 0.0998], ["C", "2i", 0.3816, 0.238, 0.8392], ["C", "2i", 0.4585, 0.7445, 0.0586], ["C", "2i", 0.4635, 0.7739, 0.9278], ["H", "2i", -0.0205, 0.5592, 0.8412], ["H", "2i", 0.08, 0.1212, 0.0199], ["H", "2i", 0.1594, 0.4646, 0.7181], ["H", "2i", 0.1852, 0.5367, 0.4213], ["H", "2i", 0.1679, 0.4804, 0.9131], ["H", "2i", 0.3407, 0.5046, 0.2769], ["H", "2i", 0.3286, 0.7071, 0.081], ["H", "2i", 0.3637, 0.1559, 0.2029], ["H", "2i", 0.3381, 0.7591, 0.8482], ["H", "2i", 0.3853, 0.2616, 0.7378], ["H", "2i", 0.3998, 0.6498, 0.4853], ["H", "2i", 0.4265, 0.8791, 0.4795], ["O", "2i", 0.3486, 0.1218, 0.4503], ["N", "2i", 0.0492, 0.7633, 0.7009], ["N", "2i", 0.2941, 0.8693, 0.42]], "relaxed_in": "r²SCAN+rVV10", "starting_structure": "a measured one from the Crystallography Open Database"}, "ground_state": {"method": "r²SCAN+rVV10", "program": "dft", "energy_above_hull_meV_per_atom": 179, "magnetic_order": "none"}, "notes_on_the_results": {"notes": ["Without the coupling, neither edge is a threefold level that lies clear of the other bands, so no split-off energy is given.", "The remaining notes are on the crystal's structure and ground state.", "Its volume ends 8% smaller than in the measured structure from which it began. The calculation leaves out thermal and zero-point expansion."]}, "run_times": {"this_property": ["r²SCAN single point, 2 runs (58 atoms): 9 s (24 k-points) and 15 s (80 k-points) on 16 vCPUs.", "r²SCAN single point with band energies, 2 runs (58 atoms, 24 k-points): 22 s (bands at 29 k-points) and 34 s (bands at 106 k-points) on 16 vCPUs (Intel Xeon).", "r²SCAN+SOC single point with band energies (58 atoms, 24 k-points, with a search for the band edges over many further k-points): 36 s on 16 vCPUs (Intel Xeon).", "Together these used 31 vCPU-minutes."]}}